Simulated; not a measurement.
{"material": "amorphous SiO₂/largely crystalline HfO₂ with an oxide layer of 50% Sn and 50% Zr", "family": "dipole layers between amorphous silica and largely crystalline hafnia", "design": {"dopant": "Zr", "codopant": "Sn", "share": 50}, "added_cations_1e14_per_cm2": {"Sn": 3.63, "Zr": 3.63}, "method": "Learned potentials made this structure. NEP89 quenched the two films, and PET-MAD relaxed them, and then, with every mass set to 25 u, melted the middle of the stack at 5000 K, held it at 3200 K for 4.5 ps, cooled it to 1400 K in 9 ps and then to 100 K, and relaxed it. r²SCAN at 500 eV (PAW, Γ point, dipole correction) then relaxed it for up to 12 steps, towards 0.12 eV/Å. Atoms tagged 0 stayed where the potentials put them, and those tagged 2 moved as one body. The undoped stacks' and crystalline oxides' values were calculated beforehand in the DFT code, with the same PAW files. A threshold shift is the vacuum step of a blank, which is the same stack with a layer of HfO₂, less this stack's.", "check_against_measurements": "This method missed its check: for six elements, differences between mean shifts were 0.32 V off, where 0.25 was allowed and predicting no change gives 0.44. That supports a large change's direction, and not its size. The other quantities are unchecked. No measured shift was compared for Sn. No measured shift was compared for Zr.", "limits": "There is no silicon channel, gate metal or fixed charge, and the layer was put at the interface by hand. The potentials have no explicit long-range electrostatics. PET-MAD's energies favour large dipoles more than r²SCAN's do, so it probably exaggerates differences between layers. The slab's free faces can set its gap. The melt's height is fixed by an assumed volume for each oxide, which the added thickness mostly repeats.", "note": "This is one small glass. Its step scatters from glass to glass by 0.6 to 1.2 V, depending on the layer, so only the mean of many is a prediction. A state's shares are as the DFT code divides it among the atoms, and another division would give other shares.", "zero_of_the_shifts": "The blank only adds HfO₂ to HfO₂, which should shift nothing, yet its vacuum step lies 0.26 ± 0.05 V from that of the stack with no layer, for an unknown cause. So the zero of these shifts is unsure by about that much, and those from the blank were mostly more negative than the measured ones. This layer's mean shift is negative from the blank and positive from the stack with no layer, so the calculation doesn't show which way it moves a threshold.", "threshold_shift_of_all_cells_V": {"mean": -0.092, "standard_error": 0.066, "cells": 121, "mean_from_the_stack_with_no_layer": 0.193}, "r2SCAN": {"vacuum_step_hafnia_less_silica_eV": -2.004, "slab_gap_eV": 3.485, "highest_filled_state_shares": {"O": 0.95, "Si": 0.03, "Hf": 0.0, "Sn": 0.01, "Zr": 0.0}, "lowest_empty_state_shares": {"O": 0.52, "Si": 0.02, "Hf": 0.14, "Sn": 0.27, "Zr": 0.05}, "threshold_shift_V": 0.653, "largest_force_left_eV_per_angstrom": 0.09, "dopants": {"Sn": {"effective_coordination_number": 4.84, "oxygen_bond_angstrom": 2.024, "share_of_its_oxygens_on_Si": 0.58, "share_of_its_oxygens_on_Hf": 0.32}, "Zr": {"effective_coordination_number": 4.86, "oxygen_bond_angstrom": 2.056, "share_of_its_oxygens_on_Si": 0.5, "share_of_its_oxygens_on_Hf": 0.44}}, "Si_O_Si_bridges": 36, "oxygens_on_one_Si": 24, "O_O_bonds": 0}, "structure_from_the_learned_potentials": {"cell_angstrom": [10.5, 10.5, 29.0], "elements": "O O O O Si O O Si O Si O Si O O O O O Si Si O O Si Si Si O Si O O O Si O O O Si Si O O O Si O Si O O Si O Si O O Si O O O O O Si O O O O O O Si O Si Si O O O Si O O Si O O Hf O O O O O Hf O Hf Hf O O O Hf Hf O Hf Hf O O Hf Hf O O O O O O O O O Hf O O Hf Hf O O O O O O O Hf O O O Hf Hf Hf O Hf Hf O O O Hf O O O Hf O O O Hf O Hf O Hf O O O Sn Sn O O O O O O Zr O O O O Sn O Zr Zr O Sn O Zr O", "tags": "111010101100111010101010011111110101000001110000000000011001110011110001112212122212112122222111111122121221212212112121112111222212211221112122111111111111111111111111", "positions_angstrom": [[3.586, 7.908, 13.506], [7.875, 8.391, 9.695], [10.051, 2.198, 12.272], [5.884, 2.443, 5.504], [0.496, 2.859, 11.182], [0.564, 1.267, 5.419], [4.18, 0.932, 12.246], [8.22, 1.629, 8.304], [8.777, 6.024, 9.481], [3.229, 5.971, 10.179], [4.979, 0.571, 7.27], [3.121, 4.092, 7.687], [1.735, 0.146, 11.642], [0.606, 8.98, 9.978], [1.713, 2.739, 15.373], [8.508, 2.124, 5.265], [7.031, 0.426, 12.392], [9.2, 8.319, 5.881], [1.711, 8.276, 9.014], [8.0, 7.351, 5.275], [5.839, 0.355, 10.08], [5.835, 0.018, 8.523], [1.872, 1.213, 15.853], [1.862, 1.843, 8.781], [3.276, 1.653, 5.635], [4.431, 8.055, 8.9], [8.38, 1.596, 9.908], [3.382, 4.777, 9.118], [10.451, 4.352, 10.827], [0.578, 9.524, 11.522], [5.839, 2.671, 13.13], [1.914, 6.793, 9.656], [7.012, 6.582, 7.552], [9.222, 5.448, 10.978], [3.934, 6.487, 6.174], [3.156, 9.018, 9.206], [9.583, 1.3, 7.501], [5.411, 6.386, 5.48], [4.66, 1.943, 6.454], [0.157, 7.94, 5.232], [6.974, 6.236, 5.951], [9.49, 10.06, 11.712], [3.114, 1.532, 9.801], [5.588, 1.081, 13.069], [1.915, 0.639, 7.69], [9.534, 1.0, 5.898], [1.792, 3.168, 7.819], [2.84, 7.321, 5.315], [8.152, 7.243, 8.513], [7.395, 0.229, 8.116], [2.162, 9.77, 5.429], [4.149, 7.168, 7.616], [7.429, 4.682, 5.633], [3.195, 5.057, 6.399], [1.643, 8.293, 5.812], [9.259, 8.517, 18.139], [4.538, 6.99, 10.117], [9.048, 9.944, 5.63], [7.467, 2.858, 7.546], [8.004, 4.735, 11.819], [8.274, 2.561, 14.251], [8.909, 5.33, 16.084], [4.41, 3.12, 7.543], [1.981, 0.748, 6.044], [2.835, 1.336, 11.418], [0.59, 2.016, 9.769], [5.67, 8.919, 8.439], [3.18, 5.45, 11.684], [7.337, 3.072, 5.938], [9.196, 7.953, 7.484], [1.437, 8.235, 7.409], [0.424, 2.513, 18.848], [7.466, 3.494, 20.065], [1.717, 3.275, 18.151], [2.188, 0.62, 23.34], [0.436, 7.018, 23.764], [9.429, 3.068, 18.367], [2.192, 9.866, 21.756], [7.32, 0.801, 19.935], [5.689, 9.874, 21.752], [9.187, 0.621, 23.338], [5.689, 7.347, 21.953], [9.185, 9.948, 19.578], [5.688, 0.624, 23.336], [5.512, 0.36, 14.542], [0.497, 0.512, 16.371], [5.688, 2.097, 21.946], [7.544, 2.067, 18.457], [7.44, 8.46, 22.236], [7.439, 4.578, 23.709], [5.688, 5.873, 23.341], [0.44, 3.206, 22.238], [3.94, 4.577, 23.713], [0.356, 5.856, 19.699], [7.435, 7.575, 18.238], [4.109, 2.257, 18.128], [0.42, 9.021, 20.182], [7.39, 8.758, 16.417], [5.592, 8.7, 18.243], [5.637, 6.158, 17.73], [0.439, 4.576, 23.709], [9.189, 7.342, 21.943], [9.763, 6.661, 11.921], [7.442, 7.02, 23.763], [7.477, 8.751, 20.007], [7.439, 3.21, 22.235], [2.189, 7.339, 21.95], [0.478, 3.406, 20.212], [3.937, 8.458, 22.24], [9.142, 4.94, 19.595], [7.439, 9.828, 23.711], [0.437, 9.826, 23.707], [5.783, 0.855, 17.699], [2.189, 2.089, 21.948], [8.93, 6.314, 14.767], [3.898, 8.728, 20.102], [3.936, 7.019, 23.768], [5.692, 4.882, 19.613], [9.19, 2.092, 21.948], [0.513, 8.264, 15.396], [3.968, 3.492, 19.862], [2.134, 4.933, 19.586], [3.938, 3.21, 22.238], [3.779, 7.492, 18.25], [7.399, 6.072, 19.776], [2.14, 9.975, 19.598], [2.188, 5.87, 23.341], [5.688, 4.625, 21.754], [3.938, 1.769, 23.764], [3.94, 9.828, 23.713], [5.371, 4.866, 16.173], [7.438, 1.771, 23.762], [9.186, 9.87, 21.753], [3.914, 3.574, 16.595], [5.583, 10.119, 19.688], [9.19, 4.619, 21.752], [0.438, 1.767, 23.767], [3.971, 6.062, 19.788], [9.581, 9.629, 16.31], [8.697, 0.501, 17.797], [9.188, 5.872, 23.335], [10.386, 4.706, 16.227], [0.44, 8.456, 22.235], [2.191, 4.618, 21.757], [2.25, 8.73, 18.124], [3.888, 0.752, 19.609], [8.874, 1.006, 13.231], [0.009, 6.978, 13.726], [2.937, 1.031, 17.09], [0.553, 0.941, 19.225], [5.54, 5.198, 14.113], [8.594, 5.912, 17.605], [8.902, 10.127, 14.579], [2.418, 5.869, 17.817], [1.91, 4.605, 16.115], [7.479, 4.524, 15.757], [5.975, 3.463, 18.03], [3.647, 5.824, 15.611], [1.6, 5.799, 14.213], [7.765, 10.23, 10.49], [4.054, 8.671, 16.183], [7.231, 4.041, 13.516], [2.46, 8.833, 14.845], [0.931, 8.569, 12.816], [5.708, 9.805, 16.218], [2.036, 2.724, 11.804], [3.651, 5.996, 13.53], [2.414, 0.245, 14.645]]}, "structure_after_r2SCAN": {"cell_angstrom": [10.5, 10.5, 29.0], "elements": "O O O O Si O O Si O Si O Si O O O O O Si Si O O Si Si Si O Si O O O Si O O O Si Si O O O Si O Si O O Si O Si O O Si O O O O O Si O O O O O O Si O Si Si O O O Si O O Si O O Hf O O O O O Hf O Hf Hf O O O Hf Hf O Hf Hf O O Hf Hf O O O O O O O O O Hf O O Hf Hf O O O O O O O Hf O O O Hf Hf Hf O Hf Hf O O O Hf O O O Hf O O O Hf O Hf O Hf O O O Sn Sn O O O O O O Zr O O O O Sn O Zr Zr O Sn O Zr O", "tags": "111010101100111010101010011111110101000001110000000000011001110011110001112212122212112122222111111122121221212212112121112111222212211221112122111111111111111111111111", "positions_angstrom": [[3.504, 8.291, 13.26], [7.869, 8.372, 9.723], [10.176, 2.351, 12.314], [5.884, 2.443, 5.504], [0.562, 2.964, 11.144], [0.564, 1.267, 5.419], [4.18, 1.029, 12.164], [8.22, 1.629, 8.304], [8.839, 6.032, 9.395], [3.16, 5.997, 10.149], [4.979, 0.571, 7.27], [3.121, 4.092, 7.687], [1.753, 0.261, 11.577], [0.604, 9.102, 9.892], [1.489, 3.086, 15.159], [8.508, 2.124, 5.265], [7.002, 0.599, 12.279], [9.2, 8.319, 5.881], [1.712, 8.331, 8.992], [8.0, 7.351, 5.275], [5.823, 0.349, 10.076], [5.835, 0.018, 8.523], [1.643, 1.566, 15.647], [1.862, 1.843, 8.781], [3.276, 1.653, 5.635], [4.429, 8.061, 8.896], [8.358, 1.631, 9.903], [3.349, 4.797, 9.111], [10.531, 4.442, 10.747], [0.552, 9.706, 11.398], [5.819, 2.93, 12.768], [1.864, 6.848, 9.643], [7.012, 6.582, 7.552], [9.304, 5.53, 10.886], [3.934, 6.487, 6.174], [3.168, 9.041, 9.195], [9.583, 1.3, 7.501], [5.411, 6.386, 5.48], [4.66, 1.943, 6.454], [0.157, 7.94, 5.232], [6.974, 6.236, 5.951], [9.483, 10.239, 11.569], [3.151, 1.586, 9.744], [5.595, 1.34, 12.88], [1.915, 0.639, 7.69], [9.534, 1.0, 5.898], [1.792, 3.168, 7.819], [2.84, 7.321, 5.315], [8.152, 7.243, 8.513], [7.395, 0.229, 8.116], [2.162, 9.77, 5.429], [4.149, 7.168, 7.616], [7.429, 4.682, 5.633], [3.195, 5.057, 6.399], [1.643, 8.293, 5.812], [9.048, 8.945, 17.902], [4.489, 6.998, 10.126], [9.048, 9.944, 5.63], [7.467, 2.858, 7.546], [8.079, 4.832, 11.711], [8.158, 2.757, 14.113], [8.737, 5.674, 15.857], [4.41, 3.12, 7.543], [1.981, 0.748, 6.044], [2.857, 1.44, 11.349], [0.599, 2.037, 9.78], [5.68, 8.916, 8.449], [3.047, 5.503, 11.658], [7.337, 3.072, 5.938], [9.196, 7.953, 7.484], [1.437, 8.235, 7.409], [0.193, 3.048, 18.519], [7.254, 4.034, 19.708], [1.54, 3.772, 17.875], [1.954, 1.217, 22.995], [0.201, 7.615, 23.419], [9.206, 3.559, 18.007], [1.957, 10.463, 21.411], [7.104, 1.359, 19.603], [5.454, 10.471, 21.407], [8.953, 1.218, 22.993], [5.454, 7.944, 21.608], [8.968, 10.473, 19.247], [5.454, 1.22, 22.992], [5.517, 0.835, 14.43], [0.243, 0.853, 16.047], [5.454, 2.694, 21.602], [7.325, 2.56, 18.092], [7.205, 9.057, 21.891], [7.204, 5.175, 23.364], [5.453, 6.47, 22.996], [0.205, 3.803, 21.893], [3.705, 5.174, 23.368], [0.139, 6.406, 19.343], [7.226, 8.04, 17.973], [3.828, 2.747, 17.878], [0.223, 9.592, 19.835], [7.201, 9.123, 16.125], [5.392, 9.178, 17.932], [5.468, 6.598, 17.434], [0.204, 5.173, 23.364], [8.954, 7.939, 21.598], [9.813, 6.786, 11.774], [7.207, 7.617, 23.418], [7.226, 9.307, 19.689], [7.205, 3.807, 21.89], [1.954, 7.936, 21.605], [0.207, 3.976, 19.861], [3.703, 9.055, 21.895], [8.936, 5.455, 19.267], [7.204, 10.425, 23.366], [0.202, 10.422, 23.362], [5.525, 1.315, 17.408], [1.954, 2.686, 21.603], [8.699, 6.605, 14.503], [3.666, 9.279, 19.741], [3.702, 7.616, 23.423], [5.475, 5.411, 19.288], [8.955, 2.689, 21.603], [0.345, 8.544, 15.223], [3.726, 4.043, 19.557], [1.911, 5.486, 19.255], [3.703, 3.806, 21.893], [3.545, 7.989, 17.902], [7.187, 6.597, 19.503], [1.934, 10.527, 19.197], [1.953, 6.466, 22.996], [5.453, 5.222, 21.409], [3.703, 2.366, 23.419], [3.705, 10.424, 23.368], [5.235, 5.21, 15.936], [7.203, 2.368, 23.416], [8.951, 10.466, 21.408], [3.726, 3.916, 16.223], [5.377, 10.646, 19.357], [8.955, 5.216, 21.407], [0.204, 2.364, 23.422], [3.75, 6.6, 19.468], [9.392, 9.93, 16.046], [8.445, 0.936, 17.458], [8.954, 6.469, 22.99], [10.246, 5.135, 15.972], [0.205, 9.052, 21.89], [1.956, 5.215, 21.412], [2.012, 9.202, 17.78], [3.698, 1.3, 19.376], [8.806, 1.245, 13.06], [-0.132, 7.228, 13.599], [2.566, 1.426, 17.018], [0.294, 1.487, 18.915], [5.489, 5.486, 13.894], [8.4, 6.358, 17.32], [8.795, 10.25, 14.258], [2.234, 6.344, 17.464], [1.775, 4.982, 15.809], [7.368, 4.761, 15.601], [5.703, 3.927, 17.748], [3.578, 6.218, 15.358], [1.529, 6.167, 14.027], [7.752, 10.249, 10.432], [3.882, 9.043, 15.904], [7.161, 4.265, 13.349], [2.266, 9.164, 14.549], [0.85, 8.779, 12.717], [5.528, 10.186, 15.995], [2.105, 2.843, 11.726], [3.643, 6.377, 13.319], [2.313, 0.596, 14.507]]}, "run_times": ["melt and quench of 2 cells with the learned potential PET-MAD, 64 runs (168 atoms): 2,034 to 7,077 s each on 4 vCPUs (AMD EPYC, Intel Xeon).", "r²SCAN relaxation, 127 runs (168 atoms): 129 to 1,223 s each on 16 vCPUs (AMD EPYC, Intel Xeon).", "HSE06 single point, 4 runs (168 atoms): 592 to 696 s each on 16 vCPUs (AMD EPYC, Intel Xeon)."]}